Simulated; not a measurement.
{"formula": "MgTe0.111Se0.889", "space_group": "F-43m", "property": "random alloy", "of": {"alloy": "MgTe1-xSex", "x": 0.889}, "method": {"name": "r²SCAN+rVV10 on a special quasirandom cell of 90 atoms, at 0 K and without the entropy of mixing; the gap is HSE06's without spin–orbit coupling, self-consistent on one k-point, plus what a dense mesh adds in the end members, and with degenerate band edges averaged", "program": "The DFT code, and icet 4.0 for the arrangement", "known_error": "In our tests on 14 alloys of tetrahedral semiconductors, the gap (with spin–orbit coupling, where that was calculated) was on average 0.2 eV narrower than the measured one (mostly at low temperature); and six alloys' interaction parameters lay on average 0.03 eV from those fitted to phase diagrams, usually above."}, "notes": ["The distances are means over each shared site's 4 nearest atoms.", "The formation energy is relative to hcp Mg, trigonal Se and trigonal Te."], "caution": "Some of these results are doubtful; see the notes after them.", "values": {"band_gap_eV": 3.22, "band_gap_with_spin_orbit_eV": null, "gap_type": null, "bowing_at_this_x_eV": null, "end_members_gaps_in_this_structure_eV": {"MgTe": 3.33, "MgSe": 3.67}, "mixing_energy_meV_per_atom": 6.4, "interaction_parameter_eV_per_shared_site": 0.131, "formation_energy_eV_per_atom": -1.396, "density_g_per_cm3": 3.37, "volume_Å3_per_atom": 26.77, "volume_above_vegards_law_percent": -0.1, "mean_nearest_neighbour_distances_Å": {"Mg–Te": 2.75, "Mg–Se": 2.57}}, "structure": {"cell": {"a": 5.983}, "sites": [["Mg", "4a", 0, 0, 0], [{"Te": 0.111, "Se": 0.889}, "4c", 0.25, 0.25, 0.25]], "relaxed_in": "r²SCAN+rVV10", "starting_structure": "one between the relaxed MgTe and MgSe, both begun in the structure of MgTe, which is a calculated one from the Open Quantum Materials Database"}, "ground_state": {"method": "r²SCAN+rVV10", "program": "dft", "energy_above_hull_meV_per_atom": 28}, "notes_on_the_results": {"notes": ["The valence top has only 43% of its weight at Γ, unlike an end member's, so the gap counts as neither direct nor indirect. It may be narrower in a larger cell.", "The gap with spin–orbit coupling has no value, since the valence top's levels lie 0.21 eV apart in this cell, and the coupling moves them differently. Taken as it stands, the coupling's change of −0.16 eV would give 3.06 eV.", "The bowing has no value, since a band edge is unlike the end members'. Taken as they stand, the gaps would give 4.12 eV.", "Among measured and predicted phases the hull is of MgSe (Fm-3m) and MgTe (P6_3mc), and lies 22 meV per atom below the end members in this structure, from which the mixing energy is taken.", "The structure is the supercell's average, in MgTe's symmetry, and the atoms lie up to 0.23 Å from its sites. A learned potential took the relaxation's first steps, and DFT finished it."]}, "run_times": {"this_property": ["r²SCAN+rVV10 single point, 3 runs (2 atoms): from 2 s (5×5×5 k-mesh) to 6 s (8×8×8 k-mesh) on 4 vCPUs, summing to 12 s.", "r²SCAN+rVV10 relaxation (2 atoms, 5×5×5 k-mesh, 4 steps): 3 s on 4 vCPUs (Intel Xeon 6975P-C).", "r²SCAN+rVV10 single point with band energies, 2 runs (2 atoms, 5×5×5 k-mesh): 2 s (bands at 47 k-points) and 2 s (bands at 11 k-points) on 4 vCPUs (AMD EPYC).", "r²SCAN+rVV10+SOC single point with band energies, 2 runs (2 atoms, 5×5×5 k-mesh): 3 s (bands at 8 k-points) and 3 s (with a search for the band edges over many further k-points) on 4 vCPUs (AMD EPYC).", "The learned potential PET-MAD, first guess at the structure, which DFT may not use (2 atoms): 12 s on 4 vCPUs (AMD EPYC).", "r²SCAN+rVV10 single point, 4 runs (2 atoms): from 4 s (9×9×9 k-mesh) to 10 s (360 k-points) on 4 vCPUs, summing to 27 s.", "r²SCAN+rVV10 relaxation (2 atoms, 6×6×6 k-mesh, 4 steps): 5 s on 4 vCPUs (Intel Xeon).", "r²SCAN+rVV10 relaxation (90 atoms, 2×2×2 k-mesh, 4 steps): 2.6 min on 16 vCPUs (Intel Xeon).", "r²SCAN+rVV10 single point with band energies, 4 runs (2 atoms): from 3 s (6×6×6 k-mesh, bands at 2 k-points) to 5 s (45 k-points, bands at 3 k-points) on 4 vCPUs (Intel Xeon), summing to 16 s.", "r²SCAN+rVV10 single point with band energies (90 atoms, 1 k-point, bands at 1 k-point): 33 s on 16 vCPUs (Intel Xeon).", "The learned potential PET-MAD, relaxations of the shaken end members, with the choice of their supercell (90 atoms): 52 s on 4 vCPUs (AMD EPYC).", "HSE06 single point with band energies, 4 runs (2 atoms, bands at 3 k-points): from 6 s (4×4×4 k-mesh) to 11 s (45 k-points) on 16 vCPUs (Intel Xeon), summing to 32 s.", "icet and the learned potential PET-MAD, search for a special quasirandom structure, and its relaxation to start DFT from (90 atoms): 27 s on 4 vCPUs (AMD EPYC).", "r²SCAN+rVV10+SOC single point with band energies, 2 runs (2 atoms, 45 k-points, bands at 3 k-points): 7 to 8 s each on 4 vCPUs (Intel Xeon).", "r²SCAN+rVV10+SOC single point with band energies (90 atoms, 1 k-point, bands at 1 k-point): 2.4 min on 16 vCPUs (Intel Xeon).", "HSE06 single point with unfolded bands (90 atoms, 1 k-point, bands at 1 k-point): 21 min on 32 vCPUs (Intel Xeon).", "Together these used 13 vCPU-hours.", "Of these, the runs added for a random alloy's supercell (methods run: r²SCAN+rVV10, a learned potential, HSE06, r²SCAN+rVV10+SOC) used 13 vCPU-hours.", "A calculation may also rest on runs that weren't added for it.", "Its runs, timed or not, include those on its pure end members."]}}